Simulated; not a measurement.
{"formula": "Fe7Co", "space_group": "Im-3m", "property": "pair of antisites", "of": {"defect": "Co and Fe on each other's sites", "charge": 0}, "method": {"name": "r²SCAN supercell, relaxed in a fixed cell", "program": "dft", "known_error": "It wasn't checked against measurement; in seven tests a larger cell changed it by up to 0.34 eV, and may change it by more where the two atoms aren't neighbours or leave their sites."}, "notes": ["Those differ slightly, which adds to the error of any difference between the runs, and can by itself fail a check.", "Two nearby atoms of unlike elements, from among Co and Fe, were exchanged in a ferromagnetic supercell of 64 atoms that repeats every 9.9 Å, and all atoms were relaxed in the fixed cell.", "An element's sites are numbered in the order in which the structure lists them.", "The remaining notes are on the crystal's structure and ground state.", "r²SCAN puts the magnetic metals Cr, Fe and Co too low in energy beside many of their compounds, so one that has been made can seem unstable, most of all where that element is among its competing phases.", "r²SCAN can give a metal moments that are too large, or that the real one lacks, and can choose the wrong order."], "values": {"energy_to_exchange_two_nearby_atoms_eV": -0.07}, "structure": {"cell": {"a": 5.694}, "sites": [["Fe", "6b", 0, 0.5, 0.5], ["Fe", "8c", 0.25, 0.25, 0.25], ["Co", "2a", 0, 0, 0]], "relaxed_in": "r²SCAN", "starting_structure": "a calculated one from the Materials Project"}, "ground_state": {"method": "r²SCAN", "program": "dft", "energy_above_hull_meV_per_atom": 8, "magnetic_order": "ferromagnetic"}, "notes_on_the_results": {"notes": ["The cheapest pair is Co–Fe1 (2.85 Å), whose exchange takes −0.07 eV. Since that is below zero, the crystal is lower with some atoms exchanged than in this order.", "The mean distance to the atoms that were nearest to each site goes from 2.47 to 2.48 Å with Fe on Co's site (8 Fe) and from 2.47 to 2.45 Å with Co on Fe1's site (8 Fe).", "The exchanged atoms' moments: Fe +2.8 μB, against +2.7 on its own site; Co +1.9 μB, against +1.9 on its own site. Each is counted in a sphere whose size follows the atom's shortest bond, so part of a change can come from that. It changes the crystal's net moment by +0.24 μB.", "A learned potential (PET-OMat) gave DFT its first guesses, and found no other low minimum by pushing the atoms around this pair, leaving aside any in which it goes back. Also relaxed: Co–Fe2 (2.47 Å), 0.06 eV higher."]}, "run_times": {"this_property": ["The learned potential PET-OMat, relaxations of a supercell with an antisite pair (64 atoms, 2 defect positions): 26 s on 16 vCPUs (AMD EPYC).", "r²SCAN relaxation in a fixed cell, 3 runs (64 atoms, 3×3×3 k-mesh, spin-polarised): from 1.9 min to 2.4 min (both of those: 4 steps) on 16 vCPUs (AMD EPYC), summing to 6.3 min.", "r²SCAN single point, 4 runs (64 atoms, spin-polarised): from 2.2 min (3×3×3 k-mesh) to 8.2 min (6×6×6 k-mesh) on 16 vCPUs (AMD EPYC), summing to 20 min.", "r²SCAN single point, 2 runs (8 atoms, spin-polarised): 8 s (6×6×6 k-mesh) and 24 s (12×12×12 k-mesh) on 4 vCPUs (AMD EPYC).", "r²SCAN single point, 2 runs (64 atoms, 3×3×3 k-mesh, spin-polarised): 6.0 to 7.2 min each on 16 vCPUs (AMD EPYC).", "Together these used 11 vCPU-hours.", "Its runs, timed or not, include those on the perfect crystal."]}}